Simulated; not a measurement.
{"formula": "Ca5Zn2Sn", "space_group": "I4/mcm", "property": "core-level shift in X-ray photoemission", "of": {"line": "Zn 2p", "reference": "zinc, in space group 194"}, "method": {"name": "r²SCAN without spin–orbit coupling, with a core electron lifted to the Fermi level on one atom in a supercell of 64 atoms, and the valence electrons relaxed (ΔSCF). Our own script subtracts the reference crystal's result", "program": "VASP 6.6.1", "known_error": "Our only tests on magnets were ten lines of Fe, Co, Ni, NiO, Co₃Sn₂S₂, CuBi₂O₄ and VN (to which r²SCAN gives moments), of which divalent Cu's lay 1.5 eV below the measured one, and the others from 0.7 below to 0.4 above, while in ionic oxides without moments most lines were about 1 eV too high."}, "notes": ["A positive shift is a higher binding energy than the reference's. The initial-state part is from the level's depth in the ground state, and the screening part is positive where the hole is screened less well than in the reference. Satellites, vibrations and surfaces are left out.", "The level's depth is from the crystal's own cell, and the screening part from two runs of the supercell with the same settings, with the hole and without. There the hole's atom is a species of its own, and the others may have softer PAW files.", "The reference was calculated at its measured structure."], "caution": "The crystal's structure or ground state is in some doubt; see the notes after the results.", "structure": {"cell": {"a": 7.957, "c": 15.106}, "sites": [["Ca", "4c", 0, 0, 0], ["Ca", "16l", 0.1773, 0.6773, 0.1428], ["Zn", "8h", 0.3902, 0.8902, 0], ["Sn", "4a", 0, 0, 0.25]], "relaxed_in": "r²SCAN", "starting_structure": "a calculated one from the Alexandria database"}, "values": {"binding_energy_from_the_fermi_level_eV": 1021.16, "binding_energy_shift_eV": -0.64, "initial_state_part_eV": -0.31, "screening_part_eV": -0.33, "counted_from": "the Fermi level", "reference_counted_from": "the Fermi level"}, "ground_state": {"method": "r²SCAN", "program": "our DFT code", "energy_above_hull_meV_per_atom": 8, "magnetic_order": "ferromagnetic", "kind_of_order_is_decided_in_this_method": false}, "notes_on_the_results": {"notes": ["The spins were started in the crystal's ferromagnetic order. The reference, zinc, is calculated with no moments allowed, so any shift includes what the moments themselves do.", "The remaining notes are on the crystal's structure and ground state.", "The magnetic order is undecided, since the lowest states are too close to rank with confidence. DFT often gives a metal weak moments that the real one lacks, so this one's may not be real."]}, "run_times": {"this_property": ["VASP, r²SCAN ground state with its core levels, 2 runs: 24 s (2 atoms, 8,750 k-points) and 10 min (16 atoms, 200 k-points, spin-polarised) on 16 vCPUs.", "VASP, r²SCAN ΔSCF core-level binding energy from a ground state and a core-hole run, 2 runs: 4.3 min (36 atoms, 4×4×4 k-mesh) and 66 min (64 atoms, 18 k-points, spin-polarised) on 16 vCPUs (AMD EPYC).", "Together these used 22 vCPU-hours.", "Its runs, timed or not, include those on its reference."]}}